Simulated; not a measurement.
{"formula": "CrSnSbO6", "space_group": "P-31c", "property": "magnetic ground state among collinear orders", "method": {"name": "r²SCAN+U (U = 1 eV on Cr)", "program": "dft", "known_error": "On oxides and halides with a U in our tests, it told rightly whether a magnet has a net moment or is an antiferromagnet in 158 of 184, missed measured ordered moments by 0.3 μB on average, and gave an order to 10 of 11 that really have none. Its competing phases and elements may have used any of our builds. Put on one zero, their energies agreed within 0.13 meV per atom in nine of ten, but about one magnetic run in fifty ended in another state."}, "notes": ["The moments are spins alone, and a site's is that within a sphere whose radius is about 0.4 of its atom's shortest bond.", "The values with spin–orbit coupling rest on a further run, with no atom moved and the spins started along c. All the others leave it out.", "In our tests on oxides, the gap in r²SCAN with a U missed measured ones by 0.5 eV on average, and was about as often too wide as too narrow."], "caution": "Some of these results are doubtful; see the notes after them.", "structure": {"cell": {"a": 5.083, "c": 8.888}, "sites": [["Cr", "2c", "1/3", "2/3", 0.25], ["Sn", "2b", 0, 0, 0], ["Sb", "2d", "2/3", "1/3", 0.25], ["O", "12i", 0, 0.3425, 0.6302]], "relaxed_in": "r²SCAN+U (U = 1 eV on Cr)", "starting_structure": "a calculated one from the Alexandria database"}, "values": {"magnetic_order": "antiferromagnetic", "kind_of_order_is_decided_in_this_method": true, "net_moment_μB_per_formula_unit": 0.0, "site_moments_μB": {"Cr": [2.42, -2.42]}, "with_spin_orbit": {"sizes_of_spin_moments_μB": {"Cr": 2.42}}, "without_it_on_the_same_k_points": {"sizes_of_spin_moments_μB": {"Cr": 2.42}}, "list_of_orders": [{"order": "the ground state's order (spins opposed in 2/3 of the Cr–Cr pairs at 5.08 Å and 1/3 at 5.33 Å)", "energy_meV_per_magnetic_atom": -3.5}, {"order": "spins opposed in 2/3 of the Cr–Cr pairs at 5.08 Å and half at 5.33 Å", "energy_meV_per_magnetic_atom": -3.5}, {"order": "spins opposed in 2/3 of the Cr–Cr pairs at 5.08 Å and 2/3 at 5.33 Å", "energy_meV_per_magnetic_atom": -3.5}, {"order": "parallel spins", "energy_meV_per_magnetic_atom": 0}]}, "ground_state": {"method": "r²SCAN+U", "program": "dft", "energy_above_hull_meV_per_atom": 56}, "notes_on_the_results": {"notes": ["By their coarse meshes of k-points, the list's energies can be several meV off.", "The crystal lies 56 meV per atom above another structure of this formula, one from the Materials Project in space group P4_2nm.", "Spins are opposed in 2/3 of the Cr–Cr pairs at 5.08 Å and in 1/3 at 5.33 Å. The spins form (100) layers 1.5 to 2.9 Å apart, two up and two down.", "This is the lowest state found from seven collinear starts. The list's distances and energies, per Cr, are from rougher runs with fewer k-points, on the structure relaxed from parallel spins. With the full k-points, and relaxed only where that promised a gain, this state lies 3.5 meV per Cr below parallel spins. Relaxing this order promised next to no gain, so its structure is the one to which the parallel start relaxed. The list leaves out further states, from 0.0 up."]}}